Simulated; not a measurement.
{"formula": "MgZn3Se4", "space_group": "P-43m", "property": "a dopant's or impurity's charge states, levels and formation energy", "of": {"defect": "interstitial Cr"}, "series": ["Guests between the atoms in MgZn3Se4 (P-43m)", "Cr between the atoms in different crystals"], "results": {"r²SCAN": {"method": {"name": "r²SCAN supercell at one k-point, searched from several starting structures in PBEsol, corrected for its size, and set against HSE06's band edges, with the energies of the states that are stable or nearly so from a larger supercell of 96 atoms", "program": "VASP 6.6.1 for the supercells and the alignment of the band edges, and our DFT code for the host's permittivities, gap in HSE06 and competing phases, with our own scripts for the search, the relaxations and the size correction", "known_error": "As it's run here, against 10 measured levels of interstitials (all in Si or Ge), this method was 0.08 eV off on average, or 7% of the gap (18% at worst), where guessing mid-gap is 27% off. Any that it didn't find in the gap (2) count as at its edge. That passed our mark. The tests of the method as it's run here weren't blind: the calculation, and our rules for which values count, were refined after results on those cases had been seen, though nothing was fitted to them. Formation energies were checked only for 8 interstitial 3d metals in Si, and were 0.43 eV (16%) from measured ones on average, and mostly too low.", "formation_energies": "They are VASP's, all raised by 0.02 eV, which is our DFT code's difference from it on single points at a charge of +1, each with its own elements. That is because VASP's PAW files here are lighter."}, "values": {"host_band_gap_in_HSE06_eV": 2.64, "stable_charges": [2, 1, 0], "further_charges_may_be_stable": true, "transition_levels": [{"charges": "+2/+1", "above_valence_band_eV": 0.79, "below_conduction_band_eV": 1.85}, {"charges": "+1/0", "above_valence_band_eV": null, "below_conduction_band_eV": null}], "formation_energy_with_fermi_level_at_valence_band_top_eV": {"+4": 0.22, "+3": -0.6, "+2": -0.62, "+1": 0.16, "0": null}, "formation_energy_with_fermi_level_in_mid_gap_eV": 1.48, "growth_for_these_energies": {"favours_the_defect": "most", "chemical_potentials_from_elements_at_0_K_eV": {"Cr": 0.0}, "in_equilibrium_with": ["elemental Cr"]}, "unpaired_electrons": {"+2": 4, "+1": 5}, "capture_of_a_carrier": {"charge_before": 2, "captures": "electron", "zero_phonon_line_eV": 1.85, "relaxation_energy_eV": 0.56, "mean_phonon_energy_meV": null, "huang_rhys_factor": null, "classical_barrier_to_nonradiative_capture_eV": null, "emission_peak_if_radiative_eV": 1.3, "emission_width_at_300_K_eV": null}}, "bader_charges": {"method": "Bader's partition of r²SCAN's density in our DFT code, on VASP's structures and spins, in units of e. They are usually much smaller than formal charges.", "by_the_cell's_charge": {"+2": {"guest": 1.08, "nearest_neighbours": [{"element": "Mg", "count": 1, "mean_charge": 1.65, "in_the_perfect_crystal": 1.64}, {"element": "Zn", "count": 3, "mean_charge": 0.81, "in_the_perfect_crystal": 0.84}, {"element": "Se", "count": 6, "mean_charge": -1.03, "in_the_perfect_crystal": -1.04}]}, "+1": {"guest": 0.8, "nearest_neighbours": [{"element": "Zn", "count": 6, "mean_charge": 0.82, "in_the_perfect_crystal": 0.84}, {"element": "Se", "count": 4, "mean_charge": -1.08, "in_the_perfect_crystal": -1.04}]}}}, "second_code": {"method": "Our DFT code repeated the stable states in r²SCAN as single points on VASP's structures and spins, with its own PAW files and its own energies of the elements. It then searched each for a lower electronic state, with the spin free and the atoms held. The structures, the band edges, any change in a larger supercell and any hydrogen-like estimate are taken from the first calculation, so those aren't checked.", "levels_above_valence_band": {"(+2/+1)": {"VASP_eV": 0.79, "dft_eV": 0.82, "difference_as_percent_of_the_gap": 1.4}}, "formation_energy_from_the_elements_in_mid_gap": {"VASP_eV": 1.46, "dft_eV": 1.48, "difference_as_percent": 1.1}, "search_by_charge": {"+2": "It found no state more than 0.05 eV lower.", "+1": "It found no state more than 0.05 eV lower."}}}, "HSE06": {"method": {"name": "HSE06 supercell at one k-point, with the atoms relaxed from where r²SCAN left them after a search in PBEsol, and corrected for its size, with r²SCAN's changes of energy in a larger supercell of 96 atoms", "program": "Our DFT code, after the semilocal runs in VASP 6.6.1, with our own scripts for the search, the relaxations and the size correction", "known_error": "As it's run here, against 9 measured levels of interstitials (all in Si or Ge), this method was 0.13 eV off on average, or 12% of the gap (28% at worst), where guessing mid-gap is 26% off. Any that it didn't find in the gap (2) count as at its edge. That missed our pass mark, since it lacked over a fifth of the levels. It gave no value for 1 more. The tests of the method as it's run here weren't blind: the calculation, and our rules for which values count, were refined after results on those cases had been seen, though nothing was fitted to them."}, "values": {"host_band_gap_eV": 2.64, "stable_charges": [2, 1, 0], "further_charges_may_be_stable": true, "transition_levels": [{"charges": "+2/+1", "above_valence_band_eV": 0.87, "below_conduction_band_eV": 1.77}, {"charges": "+1/0", "above_valence_band_eV": null, "below_conduction_band_eV": null}], "capture_of_a_carrier": {"charge_before": 2, "captures": "electron", "zero_phonon_line_eV": 1.77, "relaxation_energy_eV": 0.61, "mean_phonon_energy_meV": null, "huang_rhys_factor": null, "classical_barrier_to_nonradiative_capture_eV": null, "emission_peak_if_radiative_eV": 1.17, "emission_width_at_300_K_eV": null}}}, "DD-RSH-CAM": {"method": {"name": "DD-RSH-CAM supercell at one k-point, with the atoms relaxed from where r²SCAN left them after a search in PBEsol, and corrected for its size, with r²SCAN's changes of energy in a larger supercell of 96 atoms", "program": "Our DFT code, after the semilocal runs in VASP 6.6.1, with our own scripts for the search, the relaxations and the size correction", "known_error": "As it's run here, against 9 measured levels of interstitials (all in Si or Ge), this method was 0.23 eV off on average, or 20% of the gap (54% at worst), and mostly too high, where guessing mid-gap is 26% off. Any that it didn't find in the gap (2) count as at its edge. That missed our pass mark, since it lacked over a fifth of the levels. It gave no value for 1 more. The tests of the method as it's run here weren't blind: the calculation, and our rules for which values count, were refined after results on those cases had been seen, though nothing was fitted to them."}, "values": {"host_band_gap_eV": 3.37, "stable_charges": [2, 1, 0], "further_charges_may_be_stable": true, "transition_levels": [{"charges": "+2/+1", "above_valence_band_eV": 1.5, "below_conduction_band_eV": 1.88}, {"charges": "+1/0", "above_valence_band_eV": null, "below_conduction_band_eV": null}], "capture_of_a_carrier": {"charge_before": 2, "captures": "electron", "zero_phonon_line_eV": 1.88, "relaxation_energy_eV": 0.5, "mean_phonon_energy_meV": null, "huang_rhys_factor": null, "classical_barrier_to_nonradiative_capture_eV": null, "emission_peak_if_radiative_eV": 1.38, "emission_width_at_300_K_eV": null}}}}, "agreement": "The functionals r²SCAN, HSE06 and DD-RSH-CAM agree that this defect can turn positive (a donor level), and that it is stable at a charge of +2, +1 and 0. A level counts here however deep it is, and needn't dope the crystal. Further charges may be stable in each. The one level that can be compared is (+2/+1): r²SCAN, HSE06 and DD-RSH-CAM put it 30%, 33% and 45% of the way up their gaps, and differ by 15% of the gap. Levels that aren't settled in r²SCAN, HSE06 and DD-RSH-CAM are left out of this comparison, and may differ more. These results aren't independent: the hybrids start from r²SCAN's structures and spins, or from each other's, and try no other charge, and r²SCAN takes HSE06's band edges.", "formation_energy_from_the_elements_in_mid_gap": {"about": "The guest comes from its element at 0 K, and any atom that it replaces returns to its own, so no compound limits their chemical potentials. The Fermi level is in the middle of HSE06's gap, and each method has its own lowest charge there. The elements have r²SCAN's structures and magnetic orders in each method, but for weak moments and moves worth under 0.05 eV, and any change that r²SCAN found in a larger supercell is added in each. Unless it's noted otherwise, the r²SCAN and rev-vdW-DF2 values are VASP's, shifted by our DFT code's difference from it on single points in r²SCAN. The HSE06 value comes from the same code and supercells as its levels, with no dispersion forces. The rev-vdW-DF2 value comes from single points in VASP on r²SCAN's structures and spins, at each charge within 0.5 eV of the lowest in r²SCAN. HSE06's and rev-vdW-DF2's formation energies haven't been checked against measurements.", "r²SCAN": {"program": "VASP, shifted towards our DFT code", "charge": 1, "energy_eV": 1.48}, "HSE06": {"no_value": "It isn't settled in this method."}, "rev-vdW-DF2": {"program": "VASP, shifted towards our DFT code", "charge": 1, "energy_eV": 2.04}, "agreement": {"on_the_sign": "they agree", "spread_eV": 0.56, "spread_as_percent_of_the_mean_size": 32}}, "explaining_quantities": {"about": "These are for the first supercell, and the charges that came out stable, except those whose energy is only an estimate. Each functional relaxes from the last one's structure, and stops once it's predicted to gain under 8 meV more (16 in r²SCAN, after its first step), so distances may be a few hundredths of an Å off its own minimum, or still the last one's. One k-point can split bonds that should be equal, by as much as 6% for a soft centre in a narrow gap, and so a splitting of that size doesn't show a real distortion. A guest's move off its site may be false too. Orbitals are Kohn–Sham ones at the supercell's one k-point, which misses the band edges, and count from that functional's own valence-band top with no correction for the cell's charge, so they aren't transition levels. The nearest atoms needn't all be bonded.", "host_band_edges_on_r²SCAN's_structure_with_the_mean_potentials_aligned": {"r²SCAN": {"valence_band_top_eV": 0.0, "conduction_band_bottom_eV": 2.12}, "HSE06": {"valence_band_top_eV": -0.35, "conduction_band_bottom_eV": 2.29}}, "host_static_permittivity_in_r²SCAN_principal_values": [8.8, 8.8, 8.8], "r²SCAN": {"moments_and_shares": "within VASP's atomic spheres", "by_charge": {"+2": {"nearest_atoms_Å": {"Se": [2.68, 2.68, 2.76, 2.76, 2.87, 3.0], "Zn": [2.72, 2.73, 2.75], "Mg": [2.85]}, "largest_move_of_a_host_atom_Å": 0.31, "the_cell's_moment_μB": 4, "moment_on_the_guest_μB": 3.41, "highest_filled_orbital": {"eV": 0.34, "percent_on_the_guest": 66}, "lowest_empty_orbital": {"eV": 1.02, "percent_on_the_guest": 71}}, "+1": {"nearest_atoms_Å": {"Se": [2.49, 2.53, 2.54, 2.56], "Zn": [2.89, 2.89, 2.94, 3.0, 3.02, 3.03]}, "largest_move_of_a_host_atom_Å": 0.16, "the_cell's_moment_μB": 5, "moment_on_the_guest_μB": 3.7, "highest_filled_orbital": {"eV": 1.04, "percent_on_the_guest": 79}, "lowest_empty_orbital": {"eV": 3.35, "percent_on_the_guest": 0}}}}, "HSE06": {"moments_and_shares": "Hirshfeld's and Voronoi's, in our DFT code", "by_charge": {"+2": {"nearest_atoms_Å": {"Se": [2.66, 2.66, 2.73, 2.74, 2.85, 2.97], "Zn": [2.74, 2.76, 2.77], "Mg": [2.86]}, "largest_move_of_a_host_atom_Å": 0.33, "the_cell's_moment_μB": 4, "moment_on_the_guest_μB": 3.69, "highest_filled_orbital": {"eV": -0.09, "percent_on_the_guest": 35}, "lowest_empty_orbital": {"eV": 2.12, "percent_on_the_guest": 62}}, "+1": {"nearest_atoms_Å": {"Se": [2.51, 2.54, 2.54, 2.55], "Zn": [2.9, 2.92, 2.95, 2.99, 3.01, 3.01]}, "largest_move_of_a_host_atom_Å": 0.15, "the_cell's_moment_μB": 5, "moment_on_the_guest_μB": 4.14, "highest_filled_orbital": {"eV": 0.74, "percent_on_the_guest": 62}, "lowest_empty_orbital": {"eV": 3.93, "percent_on_the_guest": 3}}}}, "DD-RSH-CAM": {"moments_and_shares": "Hirshfeld's and Voronoi's, in our DFT code", "by_charge": {"+2": {"nearest_atoms_Å": {"Se": [2.68, 2.69, 2.74, 2.74, 2.85, 2.93], "Zn": [2.77, 2.79, 2.8], "Mg": [2.85]}, "largest_move_of_a_host_atom_Å": 0.34, "the_cell's_moment_μB": 4, "moment_on_the_guest_μB": 3.73, "highest_filled_orbital": {"eV": -0.42, "percent_on_the_guest": 10}, "lowest_empty_orbital": {"eV": 3.6, "percent_on_the_guest": 63}}, "+1": {"nearest_atoms_Å": {"Se": [2.51, 2.54, 2.54, 2.55], "Zn": [2.92, 2.93, 2.96, 3.0, 3.01, 3.01]}, "largest_move_of_a_host_atom_Å": 0.14, "the_cell's_moment_μB": 5, "moment_on_the_guest_μB": 4.28, "highest_filled_orbital": {"eV": 0.44, "percent_on_the_guest": 54}, "lowest_empty_orbital": {"eV": 4.65, "percent_on_the_guest": 3}}}}}, "structure": {"host": {"relaxed_in": "r²SCAN", "relaxed_by": "our DFT code", "cell": {"a": 5.738}, "sites": [["Mg", "1a", 0, 0, 0], ["Zn", "3c", 0, 0.5, 0.5], ["Se", "4e", 0.2562, 0.2562, 0.2562]], "starting_structure": "an ordered model of a disordered alloy, made by putting other elements into a structure from the Materials Project or the Crystallography Open Database and relaxing it with the learned potential PET-OMat"}, "defect_in_r²SCAN": {"supercell_vectors_Å": [[-5.738, -5.738, 5.738], [-5.738, 5.738, 5.738], [-5.738, 0.0, -11.475]], "the_16_nearest_atoms_from_the_guest_by_charge_Å": {"+2": [["Se", 0.02, 2.68, -0.01], ["Se", 0.06, -0.01, 2.68], ["Zn", -1.61, -1.58, 1.52], ["Zn", -1.65, 1.5, -1.58], ["Zn", 1.76, 1.51, 1.49], ["Se", -0.01, -0.02, -2.76], ["Se", 0.03, -2.76, 0.0], ["Mg", 1.72, -1.6, -1.61], ["Se", -2.87, -0.02, 0.01], ["Se", 3.0, -0.03, -0.02], ["Se", -2.69, 2.7, 2.68], ["Zn", -1.36, 1.39, 4.25], ["Zn", -1.36, 4.28, 1.39], ["Zn", 1.47, 1.38, -4.28], ["Zn", -1.43, -4.28, -1.46], ["Mg", 1.46, 4.28, -1.44]], "+1": [["Se", -1.47, 1.42, 1.43], ["Se", 1.5, -1.52, 1.37], ["Se", 1.49, 1.39, -1.52], ["Se", -1.42, -1.5, -1.51], ["Zn", 0.04, -0.07, 2.89], ["Zn", 0.01, 2.89, -0.05], ["Zn", -2.94, -0.04, -0.05], ["Zn", 3.0, -0.04, -0.06], ["Zn", 0.01, -0.04, -3.02], ["Zn", 0.02, -3.03, -0.07], ["Se", 1.45, 1.35, 4.27], ["Se", 1.44, 4.29, 1.34], ["Se", -1.37, -1.46, 4.29], ["Se", -1.39, 4.29, -1.46], ["Se", -4.34, -1.46, 1.33], ["Se", -4.33, 1.36, -1.48]]}}}, "notes": {"on all the methods": ["Charges from +4 to −4 were calculated, in a supercell of 48 atoms whose images lie 9.9 Å apart. There, at one mean-value k-point, away from Γ, VASP relaxed 191 defect structures with PBEsol, and then, with r²SCAN, the best at each charge that the defect held. A relaxation stops, often at its first step in the second functional, once it is predicted to gain under 4 meV more in the first or 8 meV in the second (16 after its first step), and that gain is counted. One that runs out of steps may have up to 50 meV left. The size correction (after Kumagai and Oba) uses a static permittivity of 8.8. Of the structures in PBEsol, 96 began from random places, at charges of +3, +2, +1 and 0. An earlier best structure at each such charge was also relaxed further in PBEsol, towards a tolerance of 0.2 meV. Where PBEsol left other forms near the best there, the lowest few were relaxed in r²SCAN too. Last, 14 in PBEsol began from the best structure of a nearby charge. That stage, with its finds carried to nearby charges, lowered the first supercell's own state by 0.08 eV at +3 and 0.19 eV at +1.", "Only its likeliest places and some random ones were calculated, so a lower one may have been missed.", "A guest that takes a host atom's site, and leaves that atom between the others, can count as this defect too, but the search often misses such forms. The values aren't compared with those of the two as separate defects, which may cost less.", "Only the nearest neighbours are listed, so longer bonds may be left out.", "Every value leaves out spin–orbit coupling, which in r²SCAN narrows the host's gap by 0.12 eV (6%).", "The host was relaxed with its symmetry kept. On a coarser k-mesh that both codes took, VASP's gap with the supercell's PAW files differs from our DFT code's in HSE06 by −0.017 eV (−0.7%), and in DD-RSH-CAM by −0.040 eV (−1.2%).", "DD-RSH-CAM's share of exact exchange comes from the electronic permittivity in r²SCAN, and wasn't made self-consistent. Fitted to the screening in the random-phase approximation on r²SCAN's bands, its inverse range is 1.21 Å⁻¹.", "The search can still miss a lower structure. In 91 settled defects of a random sample, twelve further random starting structures at each charge that they held lowered the least energy at some Fermi level by over 0.1 eV in 11, in r²SCAN's first supercell. The median of those falls was 0.4 eV (17% of the gap), and the largest 1.9 eV. Counting unstable charges too, 27 of 424 states fell by over 0.1 eV. This record's search had one more round than was tested there, and how often that still misses a structure wasn't measured.", "At a charge of +3 and +1, the search's last stage replaced its earlier state, for a gain of under 0.5 eV. That earlier state could still be the lower in a larger supercell or a hybrid.", "To scale any error here, 0.1 eV is 3.8% of this crystal's gap in HSE06. The tests and other runs of ours that the methods' notes cite mostly used earlier builds of the programs."], "on r²SCAN": ["Aligned by the mean electrostatic potential, HSE06's valence-band top lies 0.35 eV below r²SCAN's, and its conduction-band bottom 0.17 eV above r²SCAN's, whose gap is 2.12 eV with the supercell's settings. Unless it is said below, a deep level stays put while those edges move, so its depth changes by that edge's shift.", "With r²SCAN, VASP also relaxed the states that are stable or nearly so in a larger supercell, of 96 atoms whose images lie 14.1 Å apart, and corrected them likewise. That changed their energies by −0.04 eV at +3, +0.02 eV at +2, −0.03 eV at +1 and −0.04 eV at 0. The results include those changes, while the structures and the relaxation that follows a capture are the first cell's. Any other charge takes the change of the nearest one that was repeated. Counting from the valence-band top, the first cell alone gave (+2/+1) at 0.83 eV; (+1/0) not settled.", "The level (+1/0) isn't given: a further electron may well be held like the one before it, but this method can't show how deeply. It isn't known whether the defect can turn negative.", "At a charge of +2, with four unpaired electrons and 96% of the atoms' spin on one Cr, it has 6 Se at 2.68 to 3.00 Å, 3 Zn at 2.72 to 2.75 Å and 1 Mg at 2.85 Å. At a charge of +1, with five unpaired electrons and 94% of the atoms' spin on one Cr, it has 4 Se at 2.49 to 2.56 Å and 6 Zn at 2.89 to 3.03 Å.", "At a charge of +2 the defect can capture an electron from the conduction-band bottom, which frees 1.85 eV. The atoms then rearrange, by 18.4 amu^½ Å in mass-weighted distance, and give 0.56 eV to phonons, so the emission peaks at 1.30 eV. Of that relaxation, 0.09 eV is the correction for the cell's size, mostly for the ions' polarisation beyond it. The motion and its forces are only those within the cell. An atom moves by 1.5 Å or more, even to the nearest copy of the final structure. Any error in HSE06's gap passes into these energies. So this capture's relaxation probably includes a step from one well to another, which one pair of parabolas doesn't describe, and no phonon energy, Huang–Rhys factor, barrier or width is given. This isn't the light of a transition within Cr's own d or f shells, which wasn't calculated. In our tests of an earlier version of this method in GaN, emission peaks were 0.15 to 0.9 eV too low, or 4 to 26% of its gap.", "At a charge of −4 at least one starting structure didn't settle, or moved atoms too far out for this cell, and is left out. Where Cr has a partly filled d or f shell, its levels are less sure, since r²SCAN misplaces such a shell.", "These further numbers aren't settled. By r²SCAN's own states, at +4, +3, +2, +1, 0, −1, −2, −3 and −4, (+1/0) lies 0.07 eV inside the conduction band.", "These numbers aren't settled, and are only for information. With the Fermi level at the valence-band top, the formation energy came out at 2.77 eV or less at a charge of 0. A bound isn't a run's energy, but that of the next charge with a weakly bound carrier added.", "With the Fermi level at the valence-band top, the formation energy is 6.34 eV at a charge of −1, 10.30 eV at −2, 13.47 eV at −3 and 18.42 eV at −4. By these runs those charges are never stable, and in a larger cell the defect may not keep them.", "With the Fermi level less than 0.31 eV above the valence-band top its energy is below zero, so it would form until it had pushed the Fermi level back.", "The size correction reaches 3.6 eV in the first supercell, so the energy at a charge of +4 and +3 is less sure. HSE06 often makes so wide a gap too narrow, by a few tenths of an eV or, in the widest, by over 2 eV, so levels may lie further from one edge or both than is given, and one just inside the true gap may be missed. The edges' error also passes into the formation energies of charged states, and of those with a shallow or localised carrier.", "The chemical potentials rest on energies at 0 K in r²SCAN, by our DFT code, of the elements, the host and any competing phases, each relaxed within its symmetry and searched for lower magnetic states in small cells. Those phases were picked from lists of known and predicted crystals by earlier calculations and learned potentials' estimates, so one may have been missed. Unmeasured cells that seem to be only the host with a little of the guest weren't counted."], "on HSE06": ["Our DFT code then relaxed the perfect cell and nine of the defect's structures in HSE06, on the same lattice. The perfect cell's atoms hardly moved. The valence-band top and the gap of 2.64 eV are HSE06's by our DFT code for the crystal's own cell, whose atoms were relaxed likewise, but on a k-mesh and with its symmetry kept. That hardly changed the gap.", "At each structure's end our DFT code searched for a lower electronic state, with the net spin free. The atoms were held in that search, so it can miss a state that is lower only once they have moved. For the states that count it found none more than 0.03 eV lower.", "With r²SCAN, VASP also relaxed the states that are stable or nearly so in a larger supercell, of 96 atoms whose images lie 14.1 Å apart, and corrected them likewise. That changed their energies by −0.04 eV at +3, +0.02 eV at +2, −0.03 eV at +1 and −0.04 eV at 0. HSE06 wasn't run in that cell, and its energies at those charges are given the same changes. Any other charge takes the change of the nearest one that was repeated.", "As the Fermi level rises through the gap, the defect's charge goes from +2 to +1, then 0. (+2/+1) lies 0.87 eV above the valence-band top and 1.77 eV below the conduction-band bottom. (+1/0) isn't settled: at a charge of 0, a further electron may well be held like the one before it, but this method can't show by how much. It isn't known whether the defect can turn negative.", "Counting from the valence-band top, the study from r²SCAN's energies, in the same gap, has (+2/+1) at 0.78 eV; (+1/0) not settled.", "At a charge of +2, with four unpaired electrons and 92% of the atoms' spin on one Cr, it has 6 Se at 2.66 to 2.97 Å, 3 Zn at 2.74 to 2.77 Å and 1 Mg at 2.86 Å. At a charge of +1, with five unpaired electrons and 83% of the atoms' spin on one Cr, it has 4 Se at 2.51 to 2.55 Å and 6 Zn at 2.90 to 3.01 Å.", "The defect's own relaxation in HSE06 gained 0.01 eV at +4, 0.02 eV at +3, 0.01 eV at +2, 0.01 eV at +1, 0.01 eV at 0, 0.37 eV at −1, 0.04 eV at −2, 0.37 eV at −3 and 0.04 eV at −4.", "At a charge of +2 the defect can capture an electron from the conduction-band bottom, which frees 1.77 eV. The atoms then rearrange, by 18.7 amu^½ Å in mass-weighted distance, and give 0.61 eV to phonons, so the emission peaks at 1.17 eV. Of that relaxation, 0.09 eV is the correction for the cell's size, mostly for the ions' polarisation beyond it. The motion and its forces are only those within the cell. An atom moves by 1.5 Å or more, even to the nearest copy of the final structure. Any error in HSE06's gap passes into these energies. So this capture's relaxation probably includes a step from one well to another, which one pair of parabolas doesn't describe, and no phonon energy, Huang–Rhys factor, barrier or width is given. This isn't the light of a transition within Cr's own d or f shells, which wasn't calculated. This hybrid's light, as it's calculated here, wasn't checked against measurement.", "At a charge of −4 at least one starting structure didn't settle, or moved atoms too far out for this cell, and is left out. Where Cr has a partly filled d or f shell, its levels are less sure, since its starting structures and spins come from semilocal functionals, and a hybrid too can misplace such a shell.", "These further numbers aren't settled. By HSE06's own states, at +4, +3, +2, +1, 0, −1, −2, −3 and −4, (+1/0) lies 0.26 eV inside the conduction band.", "HSE06 often makes so wide a gap too narrow, by a few tenths of an eV or, in the widest, by over 2 eV, so levels may lie further from one edge or both than is given, and one just inside the true gap may be missed."], "on DD-RSH-CAM": ["Our DFT code then relaxed the perfect cell and ten of the defect's structures in DD-RSH-CAM, on the same lattice. The perfect cell's atoms moved by up to 0.02 Å, which gained 0.03 eV, and the defect's structures were given the same moves beforehand. The valence-band top and the gap of 3.37 eV are DD-RSH-CAM's by our DFT code for the crystal's own cell, whose atoms were relaxed likewise, but on a k-mesh and with its symmetry kept. That widened the gap by 0.01 eV. DD-RSH-CAM's share of exact exchange falls from 100% at short range to 17% at long range, which is the inverse of the crystal's electronic permittivity, and is half way between at 0.4 Å.", "At each structure's end our DFT code searched for a lower electronic state, with the net spin free. The atoms were held in that search, so it can miss a state that is lower only once they have moved. For the states that count it found none more than 0.03 eV lower.", "With r²SCAN, VASP also relaxed the states that are stable or nearly so in a larger supercell, of 96 atoms whose images lie 14.1 Å apart, and corrected them likewise. That changed their energies by −0.04 eV at +3, +0.02 eV at +2, −0.03 eV at +1 and −0.04 eV at 0. DD-RSH-CAM wasn't run in that cell, and its energies at those charges are given the same changes. Any other charge takes the change of the nearest one that was repeated.", "As the Fermi level rises through the gap, the defect's charge goes from +2 to +1, then 0. (+2/+1) lies 1.50 eV above the valence-band top and 1.88 eV below the conduction-band bottom. (+1/0) isn't settled: at a charge of 0, a further electron may well be held like the one before it, but this method can't show by how much. It isn't known whether the defect can turn negative.", "Counting from the valence-band top, the study from r²SCAN's energies, in HSE06's gap of 2.6 eV, has (+2/+1) at 0.78 eV; (+1/0) not settled. That puts (+2/+1) 1.85 eV below HSE06's conduction-band bottom.", "At a charge of +2, with four unpaired electrons and 93% of the atoms' spin on one Cr, it has 6 Se at 2.68 to 2.93 Å, 3 Zn at 2.77 to 2.80 Å and 1 Mg at 2.85 Å. At a charge of +1, with five unpaired electrons and 85% of the atoms' spin on one Cr, it has 4 Se at 2.51 to 2.55 Å and 6 Zn at 2.92 to 3.01 Å.", "The defect's own relaxation in DD-RSH-CAM gained 0.02 eV at +4, 0.05 eV at +3, 0.04 eV at +2, 0.01 eV at +1, 0.02 eV at 0, 0.06 eV at −1, 0.15 eV at −2 and 0.14 eV at −4.", "At a charge of +2 the defect can capture an electron from the conduction-band bottom, which frees 1.88 eV. The atoms then rearrange, by 18.9 amu^½ Å in mass-weighted distance, and give 0.50 eV to phonons, so the emission peaks at 1.38 eV. Of that relaxation, 0.10 eV is the correction for the cell's size, mostly for the ions' polarisation beyond it. The motion and its forces are only those within the cell. An atom moves by 1.5 Å or more, even to the nearest copy of the final structure. Any error in DD-RSH-CAM's gap passes into these energies. So this capture's relaxation probably includes a step from one well to another, which one pair of parabolas doesn't describe, and no phonon energy, Huang–Rhys factor, barrier or width is given. This isn't the light of a transition within Cr's own d or f shells, which wasn't calculated. This hybrid's light, as it's calculated here, wasn't checked against measurement.", "At a charge of −4 at least one starting structure didn't settle, or moved atoms too far out for this cell, and is left out. Where Cr has a partly filled d or f shell, its levels are less sure, since its starting structures and spins come from semilocal functionals, and a hybrid too can misplace such a shell.", "These further numbers aren't settled. A state at a charge of −3 isn't counted, since in the hybrid even the atoms far from the defect moved a long way. If it is counted, then by DD-RSH-CAM's own states, at +4, +3, +2, +1, 0, −1, −2, −3 and −4, (+1/0) lies 0.22 eV inside the conduction band, and the uncounted state at a charge of −3 misses being stable by 2.02 eV."]}, "run_times": ["HSE06 single point, with a search for lower states, in our DFT code, 2 runs (48 to 49 atoms): 208 to 265 s each on 8 vCPUs (AMD EPYC).", "HSE06 relaxation, with a search for lower states, in our DFT code, 12 runs (48 to 49 atoms): 92 to 4,056 s each on 8 vCPUs (AMD EPYC, Intel Xeon).", "HSE06 band edges of the host in our DFT code, 2 runs (8 atoms): 11 s each on 16 vCPUs (AMD EPYC).", "HSE06 relaxation of the host's own cell in our DFT code (8 atoms): 14 s on 8 vCPUs (AMD EPYC).", "DD-RSH-CAM single point, with a search for lower states, in our DFT code, 2 runs (48 to 49 atoms): 351 to 664 s each on 8 vCPUs (Intel Xeon).", "DD-RSH-CAM relaxation, with a search for lower states, in our DFT code, 12 runs (48 to 49 atoms): 188 to 3,657 s each on 8 vCPUs (AMD EPYC, Intel Xeon).", "DD-RSH-CAM band edges of the host in our DFT code, 2 runs (8 atoms): 29 to 48 s each on 16 vCPUs (Intel Xeon).", "DD-RSH-CAM relaxation of the host's own cell in our DFT code (8 atoms): 32 s on 8 vCPUs (Intel Xeon).", "HSE06 single point of a reference in our DFT code (2 atoms): 29 s on 8 vCPUs (AMD EPYC).", "r²SCAN single point, with a search for lower states, in our DFT code, 3 runs (48 to 49 atoms): 59 to 74 s each on 8 vCPUs (AMD EPYC).", "r²SCAN single point of a reference in our DFT code (2 atoms): 8 s on 8 vCPUs (AMD EPYC)."]}